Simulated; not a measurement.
{"formula": "SnAs4Se7", "space_group": "P-3m1", "property": "Mössbauer parameters", "of": {"nucleus": "119Sn"}, "method": {"name": "r²SCAN+rVV10", "program": "dft", "known_error": "In our tests its isomer shifts missed 27 measured ones by 0.12 mm/s on average, and its splittings were typically a quarter off, and too large for tin(II)."}, "notes": ["The parameters are for atoms at rest. Velocities are for the γ ray of 23.87 keV. The splitting has the sign of eQVzz, for the excited level's tabulated quadrupole moment Q of −132 mb (Stone, IAEA, INDC(NDS)-0833, 2021).", "The isomer shift is against CaSnO₃ or SnO₂, from the density at the nucleus by a straight line that is fitted to the measured shifts of 27 sites. How well it ranks similar crystals hasn't been tested.", "Spin–orbit coupling is left out, which can move the gradients at and beside Sn. In our tests it moved some heavy elements' by next to nothing, and Bi's in Bi₂Se₃ by over half."], "caution": "The crystal's structure or ground state is in some doubt; see the notes after the results.", "structure": {"cell": {"a": 3.837, "c": 22.207}, "sites": [["Sn", "1a", 0, 0, 0], ["As", "2d", "1/3", "2/3", 0.1644], ["As", "2d", "1/3", "2/3", 0.4222], ["Se", "1b", 0, 0, 0.5], ["Se", "2c", 0, 0, 0.2275], ["Se", "2d", "1/3", "2/3", 0.6422], ["Se", "2d", "1/3", "2/3", 0.9148]], "relaxed_in": "r²SCAN+rVV10", "starting_structure": "a calculated one from the Alexandria database"}, "values": {"sites": {"Sn": {"isomer_shift_mm_per_s": 3.54, "quadrupole_splitting_mm_per_s": 0.11, "Vzz_1e21_V_per_m2": -1.27, "asymmetry": 0, "Vzz_axis": "along c"}}}, "ground_state": {"method": "r²SCAN+rVV10", "program": "dft", "energy_above_hull_meV_per_atom": 66, "magnetic_order": "none"}, "notes_on_the_results": {"notes": ["By Löwdin's projections, Sn's valence shell holds 1.83 s and 1.82 p electrons, of which the p orbital along the axis of Vzz holds 0.62 electrons, and the two across it 0.60 each on average. These counts move charge from anions to cations, so they compare only between sites with like neighbours, and to about 0.03 electron. In our tests an imbalance of under 0.2 electron followed the gradient poorly. In a few test crystals an s electron was worth about +3.6 mm/s of shift, and a p electron −0.4.", "The remaining notes are on the crystal's structure and ground state.", "In r²SCAN+rVV10, a gap as narrow as this crystal's is often half the real one, or less."]}, "run_times": {"this_property": ["r²SCAN+rVV10 single point with electric field gradients (12 atoms, 200 k-points): 23 s on 4 vCPUs (AMD EPYC).", "r²SCAN+rVV10 single point (12 atoms, 200 k-points): 29 s on 4 vCPUs (AMD EPYC).", "Together these used 3.5 vCPU-minutes."]}}